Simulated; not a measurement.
{"material": "amorphous Hf₀.₇Ti₀.₃O₁.₄₅N₀.₃₆ on monolayer WSe₂", "family": "amorphous insulators on monolayer channels", "design": {"channel": "WSe2", "host": "Hf", "guest": "Ti", "share": 0.3, "nitrogen": 0.2}, "what": "one periodic stack of amorphous Hf₀.₇Ti₀.₃O₁.₄₅N₀.₃₆ and monolayer WSe₂, with two interfaces", "formula": "Hf30Ti13W12H8N16O66Se24", "method": "A stack is periodic, with one perfect trigonal prismatic sheet of 12 formula units between the two faces of a film of the insulator. The film was melted and quenched alone by the learned potential PET-MAD, with every mass set to 25 u, and four hydrogens on each face, which extra anions balance (two H₂O in an oxide). Restraints kept it within 21 Å, the anions apart, and each hydrogen on an anion near its face. That potential, with D3's dispersion, laid the sheet on the film and set the stack's height. Then r²SCAN+rVV10 relaxed its atoms for up to about eight steps at Γ, and r²SCAN at one other k-point lined up the sheet and the film's middle by the potentials at their atoms. The insulator's edges are medians over 6 cells of the glass alone, which PET-MAD quenched and r²SCAN relaxed. They are from PBE0 with 1/ε∞ of exact exchange, in one snapshot of PET-MAD's zero-point and 300 K vibrations. The sheet is cut from the 2H crystal, as r²SCAN+rVV10 relaxes that. Its edges are the free sheet's in HSE06, each moved as spin–orbit coupling moves r²SCAN's. The code is our DFT code, but for the crystal, the spin–orbit shifts and the glass's ε∞, which are VASP's.", "check_against_measurements": {"summary": "This method failed its check, against 20 barriers for holes by photoemission on MoS₂ and WS₂ of one or more layers. A change of insulator was 1.31 eV off (root mean square), where 0.5 was allowed and predicting no change gives 1.28. The values were 1.0 eV off, and the worst, one each of TiO₂ and ZnO, 2.5 eV. Three changes of channel on silica were 0.95 eV off, against 0.57. Six conduction edges by internal photoemission were from 0.4 eV too low to 1.4 eV too high. These figures are from before hydrogen was tethered to the anions in the melt. The channel's gap, which the barrier for electrons subtracts, is unchecked, as are the density, the permittivity and the bonds.", "properties": {}}, "caveats": ["The barriers rest on the dipoles of the film's faces, which the potential and the assumed amount of hydrogen set, and the standard errors leave that out. The potential feels no long-range field, and nothing keeps a film unpolarised. So a stack's barriers are for the film's middle, between faces whose own can differ by 2 eV. An insulator that is grown on a sheet may meet it quite differently, and its screening of the sheet's gap isn't included.", "A stack has a gap if r²SCAN gives it over 0.3 eV at its one k-point. The others are averaged in, and the mean is unsound if they are the majority.", "By our own rule, a cell is partly crystallised if its cations' strongest Bragg peak is over half a perfect crystal's. Glassy ones have 0.15 to 0.4 of it, and some lie between.", "The hybrid's gaps of these glasses can miss those of real films by about 2 eV either way. Silica's is 9.9 eV against a measured 8.9 (Afanas'ev and Stesmans, 2000).", "The quick quench leaves defects in some films, such as molecules of water, or silicon with under four anions."], "this_stack": {"electron_barrier_ev": 0.507, "hole_barrier_ev": 1.827, "r2scan_gap_at_one_k_point_ev": 1.971}, "mean_of_all_stacks": {"electron_barrier_ev": 0.679, "hole_barrier_ev": 1.654, "percent_with_a_gap": 100.0}, "partly_crystallised": false, "strongest_bragg_peak_of_the_cations": 0.259, "closest_pair_across_without_hydrogen": {"atoms": "Se–O", "angstrom": 3.2}, "hydrogens_on_no_anion": 0, "oxygens_with_two_or_more_hydrogens": 0, "quench_ps": 14.4, "structure_from_learned_potential": {"lattice_angstrom": [[11.424, 0.0, 0.0], [-5.712, 9.894, 0.0], [0.0, 0.0, 25.668]], "sites_fractional": [["W", 0.1676, 0.6669, 0.0623], ["Se", 0.8347, 0.3328, 0.997], ["Se", 0.8345, 0.3334, 0.1269], ["W", 0.3343, 0.9996, 0.0624], ["Se", 0.0017, 0.6671, 0.9971], ["Se", 0.001, 0.6664, 0.1272], ["W", 0.1665, 0.1653, 0.0627], ["Se", 0.8351, 0.8336, 0.9971], ["Se", 0.8343, 0.8333, 0.1269], ["W", 0.3336, 0.4999, 0.0623], ["Se", 0.0013, 0.1664, 0.9973], ["Se", 0.0005, 0.1667, 0.1272], ["W", 0.5014, 0.8347, 0.0619], ["Se", 0.1676, 0.4999, 0.9976], ["Se", 0.1675, 0.5, 0.1271], ["W", 0.502, 0.3326, 0.0624], ["Se", 0.1679, 0.9999, 0.9976], ["Se", 0.1677, 0.9994, 0.1275], ["W", 0.6689, 0.6671, 0.0617], ["Se", 0.334, 0.3318, 0.9987], ["Se", 0.3348, 0.3336, 0.1269], ["W", 0.8346, 0.0002, 0.0621], ["Se", 0.5009, 0.6664, 0.9976], ["Se", 0.5013, 0.6677, 0.1258], ["W", 0.6681, 0.1664, 0.0621], ["Se", 0.3343, 0.8336, 0.9973], ["Se", 0.3346, 0.8332, 0.1271], ["W", 0.8355, 0.5, 0.0618], ["Se", 0.5011, 0.1661, 0.9975], ["Se", 0.5015, 0.1663, 0.1272], ["W", 0.0015, 0.8333, 0.0623], ["Se", 0.6679, 0.4995, 0.9973], ["Se", 0.669, 0.4999, 0.1263], ["W", 0.0009, 0.333, 0.0622], ["Se", 0.6683, 0.0001, 0.997], ["Se", 0.6681, 0.0003, 0.127], ["O", 0.7624, 0.798, 0.7701], ["O", 0.0949, 0.6466, 0.6162], ["O", 0.4883, 0.7351, 0.7644], ["O", 0.0586, 0.6656, 0.52], ["O", 0.5265, 0.6739, 0.3356], ["Ti", 0.4339, 0.5596, 0.2809], ["Ti", 0.9188, 0.4179, 0.3709], ["Ti", 0.0111, 0.9843, 0.3727], ["Hf", 0.3505, 0.9881, 0.4447], ["Hf", 0.6879, 0.9016, 0.8038], ["Hf", 0.681, 0.6563, 0.4929], ["O", 0.6542, 0.0362, 0.5136], ["O", 0.1884, 0.7759, 0.4235], ["Hf", 0.2983, 0.6716, 0.4416], ["O", 0.0511, 0.8556, 0.6033], ["N", 0.6019, 0.9538, 0.6098], ["Hf", 0.7304, 0.4157, 0.6599], ["O", 0.1854, 0.3092, 0.5127], ["N", 0.6382, 0.7176, 0.5625], ["O", 0.3979, 0.1531, 0.5863], ["O", 0.5779, 0.2333, 0.6896], ["Ti", 0.0968, 0.7704, 0.3543], ["O", 0.2822, 0.3124, 0.4209], ["Hf", 0.5695, 0.1226, 0.7611], ["Hf", 0.3521, 0.8106, 0.7622], ["Ti", 0.6176, 0.8984, 0.6789], ["Ti", 0.242, 0.7348, 0.559], ["Hf", 0.6506, 0.3454, 0.4257], ["Hf", 0.2422, 0.0736, 0.7461], ["O", 0.2371, 0.8934, 0.7613], ["O", 0.6998, 0.2844, 0.4911], ["O", 0.1427, 0.4077, 0.6024], ["N", 0.7388, 0.3012, 0.3588], ["Ti", 0.7481, 0.1197, 0.582], ["O", 0.5078, 0.367, 0.384], ["Hf", 0.8318, 0.0863, 0.4759], ["Hf", 0.2179, 0.1553, 0.4757], ["O", 0.0156, 0.3561, 0.3361], ["O", 0.9049, 0.2511, 0.5296], ["Hf", 0.94, 0.4349, 0.4985], ["N", 0.8743, 0.7383, 0.5212], ["O", 0.6915, 0.8534, 0.4704], ["O", 0.9046, 0.4312, 0.674], ["O", 0.254, 0.5145, 0.3925], ["O", 0.1113, 0.1618, 0.6399], ["O", 0.386, 0.4496, 0.5864], ["O", 0.9958, 0.5966, 0.3424], ["O", 0.9555, 0.3151, 0.4334], ["O", 0.118, 0.1634, 0.3432], ["Hf", 0.4388, 0.6107, 0.8358], ["N", 0.6029, 0.7216, 0.6697], ["O", 0.3621, 0.6603, 0.2622], ["N", 0.8664, 0.0159, 0.5478], ["O", 0.3706, 0.1431, 0.2924], ["O", 0.527, 0.1249, 0.4083], ["O", 0.3413, 0.4772, 0.8886], ["N", 0.459, 0.8157, 0.3952], ["Hf", 0.104, 0.307, 0.3907], ["O", 0.3013, 0.5354, 0.6875], ["N", 0.478, 0.9421, 0.7014], ["Hf", 0.0955, 0.4892, 0.6693], ["O", 0.289, 0.6648, 0.8255], ["O", 0.3509, 0.4086, 0.3237], ["O", 0.8818, 0.1702, 0.6296], ["O", 0.1344, 0.0945, 0.5485], ["O", 0.4179, 0.1932, 0.4826], ["O", 0.5274, 0.9575, 0.8043], ["Hf", 0.5521, 0.8378, 0.539], ["N", 0.2079, 0.9533, 0.5038], ["O", 0.5442, 0.5462, 0.2339], ["Ti", 0.556, 0.5561, 0.6138], ["O", 0.7469, 0.2532, 0.7867], ["O", 0.636, 0.6469, 0.415], ["Hf", 0.5076, 0.367, 0.7435], ["N", 0.307, 0.8891, 0.5984], ["Ti", 0.9372, 0.6471, 0.5789], ["O", 0.3645, 0.6791, 0.5728], ["Hf", 0.1562, 0.811, 0.6732], ["O", 0.3045, 0.2612, 0.7185], ["O", 0.8648, 0.9149, 0.6604], ["O", 0.4734, 0.5034, 0.7817], ["O", 0.4171, 0.5872, 0.4763], ["O", 0.7502, 0.0167, 0.7258], ["O", 0.1962, 0.6761, 0.7104], ["O", 0.8558, 0.4692, 0.5651], ["O", 0.9942, 0.7748, 0.7087], ["N", 0.7088, 0.5116, 0.7212], ["O", 0.2556, 0.8246, 0.3204], ["N", 0.2336, 0.049, 0.404], ["Hf", 0.5644, 0.2905, 0.541], ["O", 0.0589, 0.0598, 0.7497], ["Hf", 0.803, 0.7219, 0.7089], ["Hf", 0.8494, 0.8521, 0.5864], ["O", 0.7343, 0.0482, 0.4029], ["O", 0.8414, 0.0606, 0.8356], ["Ti", 0.6442, 0.1114, 0.3627], ["O", 0.2744, 0.0213, 0.6733], ["N", 0.056, 0.8965, 0.3092], ["O", 0.8678, 0.4905, 0.4353], ["O", 0.3777, 0.8306, 0.4981], ["O", 0.6117, 0.4568, 0.488], ["O", 0.0773, 0.3183, 0.7033], ["N", 0.1604, 0.5342, 0.499], ["Ti", 0.2194, 0.001, 0.5765], ["O", 0.6127, 0.4304, 0.5971], ["Hf", 0.6537, 0.8302, 0.3927], ["Hf", 0.9607, 0.1074, 0.6983], ["Hf", 0.3223, 0.2132, 0.3518], ["O", 0.0156, 0.1002, 0.4383], ["O", 0.6486, 0.2089, 0.5951], ["Ti", 0.275, 0.4913, 0.5335], ["Hf", 0.4726, 0.0552, 0.6367], ["O", 0.8377, 0.9168, 0.3568], ["O", 0.8113, 0.6506, 0.6265], ["Hf", 0.4383, 0.5036, 0.3981], ["Hf", 0.0403, 0.2003, 0.5731], ["Hf", 0.2689, 0.3544, 0.6582], ["O", 0.9794, 0.8121, 0.4025], ["Ti", 0.4703, 0.5993, 0.7141], ["O", 0.5976, 0.7662, 0.8615], ["O", 0.5647, 0.9972, 0.3062], ["Hf", 0.0402, 0.7945, 0.4734], ["N", 0.4788, 0.4598, 0.6768], ["Hf", 0.4159, 0.8085, 0.3173], ["N", 0.4359, 0.1814, 0.7814], ["H", 0.9714, 0.8485, 0.2867], ["H", 0.1354, 0.9562, 0.2856], ["H", 0.5739, 0.601, 0.2027], ["H", 0.4185, 0.1064, 0.2747], ["H", 0.813, 0.236, 0.8029], ["H", 0.2114, 0.6307, 0.8478], ["H", 0.9334, 0.0805, 0.8329], ["H", 0.3125, 0.413, 0.9165]]}, "structure_after_r2scan": {"lattice_angstrom": [[11.424, 0.0, 0.0], [-5.712, 9.894, 0.0], [0.0, 0.0, 25.668]], "sites_fractional": [["W", 0.1433, 0.6315, 0.0618], ["Se", 0.8098, 0.2976, 0.9965], ["Se", 0.8098, 0.2983, 0.1268], ["W", 0.3094, 0.9645, 0.0619], ["Se", 0.9769, 0.6319, 0.9966], ["Se", 0.9765, 0.631, 0.1268], ["W", 0.1426, 0.1311, 0.0623], ["Se", 0.8095, 0.7982, 0.9967], ["Se", 0.8092, 0.7977, 0.127], ["W", 0.3095, 0.465, 0.0617], ["Se", 0.9765, 0.1313, 0.9969], ["Se", 0.9759, 0.1314, 0.1272], ["W", 0.4766, 0.7993, 0.0616], ["Se", 0.1428, 0.4646, 0.9967], ["Se", 0.1429, 0.4648, 0.127], ["W", 0.4763, 0.2979, 0.0618], ["Se", 0.1426, 0.9648, 0.997], ["Se", 0.1428, 0.9643, 0.1272], ["W", 0.6429, 0.6314, 0.0616], ["Se", 0.309, 0.2972, 0.9973], ["Se", 0.3102, 0.2988, 0.1271], ["W", 0.8095, 0.9647, 0.0619], ["Se", 0.4765, 0.6323, 0.9968], ["Se", 0.4755, 0.6326, 0.1262], ["W", 0.6431, 0.1314, 0.0618], ["Se", 0.3097, 0.7983, 0.9965], ["Se", 0.3097, 0.7981, 0.1269], ["W", 0.8103, 0.4647, 0.0614], ["Se", 0.4762, 0.1312, 0.9968], ["Se", 0.4761, 0.1311, 0.127], ["W", 0.9761, 0.7979, 0.0619], ["Se", 0.6428, 0.4647, 0.9965], ["Se", 0.6442, 0.4641, 0.1261], ["W", 0.9764, 0.298, 0.0619], ["Se", 0.6435, 0.9652, 0.9964], ["Se", 0.6429, 0.965, 0.127], ["O", 0.7569, 0.8032, 0.7699], ["O", 0.0943, 0.6549, 0.6176], ["O", 0.4843, 0.7375, 0.7663], ["O", 0.0683, 0.6806, 0.5217], ["O", 0.5455, 0.6927, 0.3319], ["Ti", 0.456, 0.5759, 0.2778], ["Ti", 0.9302, 0.4302, 0.3713], ["Ti", 0.0308, 0.0024, 0.3685], ["Hf", 0.3539, 0.0064, 0.444], ["Hf", 0.6827, 0.9048, 0.8058], ["Hf", 0.6821, 0.6657, 0.4935], ["O", 0.6705, 0.0301, 0.5173], ["O", 0.1982, 0.7899, 0.4251], ["Hf", 0.3121, 0.6909, 0.4426], ["O", 0.0577, 0.875, 0.6018], ["N", 0.6051, 0.9725, 0.6128], ["Hf", 0.732, 0.4261, 0.6609], ["O", 0.1794, 0.3225, 0.5072], ["N", 0.6437, 0.7326, 0.5631], ["O", 0.4135, 0.1552, 0.5834], ["O", 0.5799, 0.243, 0.6922], ["Ti", 0.1122, 0.7846, 0.3548], ["O", 0.2955, 0.3259, 0.4193], ["Hf", 0.5663, 0.1259, 0.7636], ["Hf", 0.3479, 0.8133, 0.7643], ["Ti", 0.6166, 0.9065, 0.6806], ["Ti", 0.2394, 0.7398, 0.5621], ["Hf", 0.6554, 0.3511, 0.4257], ["Hf", 0.2402, 0.0805, 0.7474], ["O", 0.2394, 0.9017, 0.7615], ["O", 0.6979, 0.2843, 0.4913], ["O", 0.143, 0.4154, 0.6035], ["N", 0.7502, 0.3087, 0.3605], ["Ti", 0.7507, 0.1404, 0.581], ["O", 0.52, 0.3795, 0.3823], ["Hf", 0.8459, 0.0777, 0.4777], ["Hf", 0.2217, 0.1728, 0.4757], ["O", 0.0269, 0.3704, 0.335], ["O", 0.9078, 0.2515, 0.5282], ["Hf", 0.95, 0.4403, 0.4971], ["N", 0.8721, 0.7321, 0.5224], ["O", 0.7344, 0.8678, 0.4649], ["O", 0.9046, 0.4382, 0.6742], ["O", 0.267, 0.5298, 0.3931], ["O", 0.1089, 0.1668, 0.6428], ["O", 0.3833, 0.4549, 0.5865], ["O", 0.0072, 0.6111, 0.3447], ["O", 0.9756, 0.3409, 0.4314], ["O", 0.1347, 0.1817, 0.3401], ["Hf", 0.4348, 0.6124, 0.8369], ["N", 0.5962, 0.7277, 0.6692], ["O", 0.3794, 0.672, 0.2601], ["N", 0.9153, 0.0239, 0.5425], ["O", 0.3834, 0.1601, 0.289], ["O", 0.5339, 0.1314, 0.4071], ["O", 0.3446, 0.4775, 0.8902], ["N", 0.4753, 0.8225, 0.3961], ["Hf", 0.1174, 0.3235, 0.3892], ["O", 0.3002, 0.5393, 0.6911], ["N", 0.4753, 0.9451, 0.7031], ["Hf", 0.0965, 0.4975, 0.6702], ["O", 0.2832, 0.6649, 0.8269], ["O", 0.3673, 0.4279, 0.322], ["O", 0.883, 0.1706, 0.6263], ["O", 0.2004, 0.1583, 0.5557], ["O", 0.4234, 0.2024, 0.4807], ["O", 0.522, 0.9598, 0.8063], ["Hf", 0.5438, 0.8418, 0.5487], ["N", 0.1954, 0.9687, 0.5009], ["O", 0.5738, 0.5615, 0.2354], ["Ti", 0.5511, 0.5622, 0.6147], ["O", 0.7399, 0.2536, 0.7934], ["O", 0.6404, 0.6556, 0.4143], ["Hf", 0.509, 0.3727, 0.7446], ["N", 0.3077, 0.8972, 0.5995], ["Ti", 0.9364, 0.6475, 0.5778], ["O", 0.3605, 0.6821, 0.5772], ["Hf", 0.1612, 0.8236, 0.6737], ["O", 0.3042, 0.2693, 0.7213], ["O", 0.8582, 0.919, 0.661], ["O", 0.4765, 0.5093, 0.7833], ["O", 0.4249, 0.6005, 0.4797], ["O", 0.7471, 0.0247, 0.7278], ["O", 0.1965, 0.6843, 0.7106], ["O", 0.8604, 0.4722, 0.5626], ["O", 0.0005, 0.7931, 0.7093], ["N", 0.7107, 0.5225, 0.722], ["O", 0.273, 0.8323, 0.3237], ["N", 0.2461, 0.0639, 0.3996], ["Hf", 0.5706, 0.3029, 0.5408], ["O", 0.0559, 0.0689, 0.7507], ["Hf", 0.8069, 0.7322, 0.7096], ["Hf", 0.861, 0.8597, 0.5874], ["O", 0.7493, 0.0589, 0.404], ["O", 0.8403, 0.0611, 0.8372], ["Ti", 0.6563, 0.1182, 0.3641], ["O", 0.2822, 0.0348, 0.6749], ["N", 0.076, 0.9093, 0.3065], ["O", 0.8733, 0.4998, 0.437], ["O", 0.3837, 0.8419, 0.501], ["O", 0.6147, 0.4647, 0.4869], ["O", 0.0735, 0.3246, 0.7036], ["N", 0.1685, 0.5503, 0.4991], ["Ti", 0.2245, 0.0118, 0.5735], ["O", 0.6175, 0.4445, 0.5967], ["Hf", 0.6743, 0.8437, 0.3899], ["Hf", 0.9581, 0.1143, 0.6992], ["Hf", 0.3371, 0.2299, 0.349], ["O", 0.0322, 0.1168, 0.4346], ["O", 0.6597, 0.2294, 0.5986], ["Ti", 0.2783, 0.5004, 0.5326], ["Hf", 0.4765, 0.0667, 0.6389], ["O", 0.8567, 0.9323, 0.3528], ["O", 0.823, 0.6586, 0.6286], ["Hf", 0.4476, 0.5162, 0.3962], ["Hf", 0.0519, 0.2111, 0.5737], ["Hf", 0.2678, 0.3603, 0.6608], ["O", 0.9933, 0.8285, 0.4008], ["Ti", 0.4723, 0.6062, 0.7159], ["O", 0.5926, 0.768, 0.8628], ["O", 0.5871, 0.002, 0.308], ["Hf", 0.0361, 0.797, 0.4728], ["N", 0.4786, 0.4648, 0.6771], ["Hf", 0.4335, 0.8163, 0.3176], ["N", 0.4341, 0.1866, 0.7828], ["H", 0.993, 0.8611, 0.2833], ["H", 0.1576, 0.9666, 0.2835], ["H", 0.6219, 0.6064, 0.2041], ["H", 0.436, 0.1564, 0.2607], ["H", 0.8062, 0.235, 0.8085], ["H", 0.2018, 0.6264, 0.8473], ["H", 0.9319, 0.083, 0.8304], ["H", 0.297, 0.3904, 0.9062]]}, "definitions": "The barrier for holes is the channel's valence edge less the insulator's, and that for electrons is the insulator's conduction edge less the channel's. By our own rule, the glass's valence edge passes over one filled level for every 20 anions, which in oxides usually puts it 0.2 to 0.7 eV under the highest, and with nitrogen can put it further. Its conduction edge passes over up to as many empty levels that are spread over fewer than ten atoms.", "run_times": ["r²SCAN and HSE06 on the channel in our DFT code, 2 runs (3 to 12 atoms): 24 to 45 s each on 16 vCPUs (AMD EPYC, Intel Xeon).", "melt, quench and vibrations of the glass with PET-MAD, 6 runs (104 atoms): 2,166 to 2,610 s each on 4 vCPUs (AMD EPYC).", "r²SCAN relaxation of the glass in our DFT code, 6 runs (104 atoms): 320 to 1,186 s each on 16 vCPUs (AMD EPYC, Intel Xeon).", "levels of the glass in our DFT code, once with HSE06 and twice with dielectric-dependent PBE0, 6 runs (104 atoms): 427 to 773 s each on 16 vCPUs (AMD EPYC, Intel Xeon).", "melt and quench of the film with PET-MAD, 16 runs (133 atoms): 2,144 to 3,457 s each on 4 vCPUs (AMD EPYC).", "relaxation of the sheet on the film with PET-MAD and D3, 16 runs (169 atoms): 366 to 717 s each on 4 vCPUs (AMD EPYC).", "r²SCAN+rVV10 relaxation of the stack in our DFT code, 16 runs (169 atoms): 132 to 255 s each on 16 vCPUs (AMD EPYC, Intel Xeon)."]}